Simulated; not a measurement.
{"formula": "AgZn2AlSe4", "space_group": "I-42m", "property": "doping limits", "method": {"name": "r²SCAN supercells of the charged native defects, at one k-point, corrected for their size, and set against HSE06's band edges", "program": "VASP 6.6.1, with our DFT code for the band edges and the permittivity, and pydefect 0.10.1 for the correction", "known_error": "Where two crystals' limits differed by 0.75 eV or more, the one with the lower value had reached the higher measured carrier density in 26 of 26 p-type pairs, mostly against three oxides, and 36 of 47 n-type ones, and in wide gaps the limits can be too hopeful by 0.7 eV or more."}, "notes": ["The limits are from vacancies of Ag, Zn, Al and Se; interstitial Ag, Zn, Al and Se; the antisites Se on Ag, Se on Zn, Se on Al, Ag on Se, Zn on Se, Zn on Ag, Al on Se, Al on Ag, Al on Zn, Ag on Zn, Ag on Al and Zn on Al. Net charges are in brackets, with any spin. With its electrons paired, each is taken at its usual charges, or, if it has none, at growing charges of both signs, up to one that is too great for it, and beyond 4 only as far as its ions' full charges lead. Unpaired electrons are tried where one of those states has a level for them. A listed state needn't be the defect's stable one anywhere in the gap, and at a high charge may include carriers that the host traps beside it. The supercell has 48 atoms, and its images lie 10.8 Å apart. There, at one mean-value k-point, away from Γ, VASP relaxed 73 defect structures with PBEsol, and then, with r²SCAN, each defect's best at each charge that it held. A relaxation stops, often at its first step in the second functional, once it is predicted to gain under 4 meV more in the first or 8 meV in the second, and that gain is counted. One that runs out of steps may have up to 50 meV left. The size correction (after Kumagai and Oba) uses a static permittivity of 9.0 to 9.3 by axis.", "A limit is the Fermi level at which the first of these native defects costs nothing, and says nothing of whether a dopant dissolves or is shallow.", "The remaining notes are on the crystal's structure and ground state.", "r²SCAN puts Cu's and Ag's filled d levels too high, so such a compound's gap is typically 0.6 to 1.1 eV too narrow, and can close."], "structure": {"cell": {"a": 5.813, "c": 11.202}, "sites": [["Ag", "2a", 0, 0, 0], ["Zn", "4d", 0, 0.5, 0.25], ["Al", "2b", 0, 0, 0.5], ["Se", "8i", 0.2328, 0.2328, 0.3714]], "relaxed_in": "r²SCAN", "starting_structure": "a calculated one, made by putting other elements into a structure from the Materials Project or the Crystallography Open Database and relaxing it with the learned potential PET-OMat"}, "values": {"host_band_gap_eV": 2.21, "p_type_limit_above_valence_band_eV": 0.46, "n_type_limit_below_conduction_band_eV": 0.65, "growth_for_these_limits": "the best for each doping"}, "ground_state": {"method": "r²SCAN", "program": "our DFT code", "energy_above_hull_meV_per_atom": 10, "magnetic_order": "none"}, "notes_on_the_results": {"notes": ["Aligned by the mean electrostatic potential, HSE06's valence-band top lies 0.39 eV below r²SCAN's, and its conduction-band bottom 0.17 eV above r²SCAN's, whose gap is 1.65 eV with the supercell's settings. The chemical potentials are bounded by the crystal's competing phases, calculated in our DFT code with r²SCAN at 0 K. Any lower form of its own formula is ignored. These energies put the crystal 10 meV per atom above its competing phases of other formulas, which is within the functional's error, so it is taken as level with them, which narrows the chemical potentials' range or fixes them.", "p-type limit: 0.46 eV, counted from the valence-band top into the gap. With the Fermi level there, Zn on Ag (+) costs nothing. This is with chemical potentials, counted from the elements at 0 K, of −0.19 eV for Ag, −1.67 eV for Zn, −2.70 eV for Al and −0.04 eV for Se, in equilibrium with solid ZnSe from the Materials Project, solid AgAlSe₂ from the Materials Project, solid AgSe₂ (structure by analogy) and solid Ag₉AlSe₆ from the Materials Project. The limit depends on how stable solid AgSe₂ really is, for which only a predicted structure was used.", "In that growth, with the Fermi level at the valence-band top, the formation energies, in the order in which the donors would pin it, are −0.46 eV for Zn on Ag (+), −0.40 eV for Al on Zn (+), −0.15 eV for Al on Ag (2+), 0.88 eV for interstitial Zn (2+), 0.45 eV for interstitial Ag (+), 1.41 eV for interstitial Al (3+), 1.64 eV for Se on Ag (3+), 1.13 eV for Se on Ag (2+, spin 1/2), 1.18 eV for Se on Zn (2+), 1.35 eV for the Se vacancy (2+), 1.47 eV for Se on Al (2+, spin 1/2), 2.52 eV for Ag on Se (3+), 0.98 eV for Se on Al (+), 0.99 eV for Se on Ag (+), 5.44 eV for Al on Se (5+), 1.15 eV for Se on Zn (+, spin 1/2), 4.76 eV for Al on Se (4+, spin 1/2), 2.64 eV for Ag on Se (2+, spin 1/2), 4.42 eV for Al on Se (3+), 3.39 eV for Zn on Se (2+), 2.31 eV for Ag on Se (+), 5.17 eV for Al on Se (2+, spin 1/2), 2.66 eV for interstitial Zn (+, spin 1/2), 4.41 eV for Zn on Se (+, spin 1/2) and 5.86 eV for Al on Se (+). Where a defect costs more at a greater charge, by these energies it never takes that charge with the Fermi level in the gap. Zn on Ag (+) has 4 Se at 2.49 Å, where Ag had 4 Se at 2.63 Å.", "n-type limit: 0.65 eV, counted from the conduction-band bottom into the gap. With the Fermi level there, the Ag vacancy (−) and Ag on Zn (−) cost nothing. This is with chemical potentials, counted from the elements at 0 K, of 0.00 eV for Ag, −1.15 eV for Zn, −1.87 eV for Al and −0.55 eV for Se, in equilibrium with elemental Ag, solid ZnSe from the Materials Project and solid AgAlSe₂ from the Materials Project.", "In that growth, with the Fermi level at the conduction-band bottom, the formation energies, in the order in which the acceptors would pin it, are −0.65 eV for the Ag vacancy (−), −0.65 eV for Ag on Zn (−), −0.60 eV for Zn on Al (−), −0.78 eV for the Zn vacancy (2−), −0.19 eV for Ag on Al (2−), 0.19 eV for the Al vacancy (3−), 0.63 eV for the Al vacancy (2−, spin 1/2), 0.44 eV for the Zn vacancy (−, spin 1/2), 0.51 eV for Ag on Al (−, spin 1/2), 4.17 eV for the Se vacancy (3−, spin 1/2), 2.79 eV for the Se vacancy (2−), 3.02 eV for interstitial Se (2−), 5.02 eV for Ag on Se (3−), 7.94 eV for Zn on Se (4−), 4.15 eV for Ag on Se (2−, spin 1/2), 6.44 eV for Zn on Se (3−, spin 1/2), 7.08 eV for Al on Se (3−), 4.87 eV for Zn on Se (2−), 2.56 eV for the Se vacancy (−, spin 1/2), 5.90 eV for Al on Se (2−, spin 1/2), 3.03 eV for interstitial Se (−, spin 1/2), 3.14 eV for Ag on Se (−), 4.56 eV for Zn on Se (−, spin 1/2) and 5.01 eV for Al on Se (−). Where a defect costs more at a greater charge, by these energies it never takes that charge with the Fermi level in the gap. Around the Ag vacancy (−), its 4 nearest Se (at first 2.63 Å away) move about 0.2 Å inwards.", "Se on Zn (4+), Se on Zn (3+), Se on Al (3+), Zn on Se (4+) and Zn on Se (3+) are left out, since each doesn't hold that charge here, and takes electrons from the valence band or from distant atoms. Whether a defect holds a charge was tested only in PBEsol or r²SCAN, so a state that is left out might be held with the Fermi level between r²SCAN's band edge and HSE06's. A hole or an electron in a wide orbital that is made of a band's own states is taken to move with that band's edge from r²SCAN to HSE06. The formation energies above include that change, which is 0.39 eV for Se on Al (2+, spin 1/2)."]}, "run_times": {"this_property": ["Our DFT code, r²SCAN single point (8 atoms, 75 k-points): 8 s on 4 vCPUs (Intel Xeon Platinum 8488C).", "Our DFT code, HSE06 single point with band energies (8 atoms, 75 k-points, bands at 3 k-points): 44 s on 16 vCPUs (Intel Xeon).", "Our DFT code, r²SCAN single point with band energies (8 atoms, 5×5×5 k-mesh, bands at 4 k-points): 10 s on 4 vCPUs (Intel Xeon).", "Our DFT code, r²SCAN DFPT Γ-point phonons, permittivity and Born charges with their ground state (8 atoms, 75 k-points, 7×7×7 k-mesh for the density and further k-points of its own for the field's response): 45 s on 16 vCPUs (AMD EPYC).", "pydefect, finite-size charge corrections, 122 runs: 1 to 3 s each on 4 vCPUs (AMD EPYC), summing to 4.1 min.", "Its runs, timed or not, include those on the perfect crystal, and any on an element, but not those behind its hull of competing phases."]}}